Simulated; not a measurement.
{"material": "amorphous Si₅₆La₃₅Sr₉ oxide", "nominal_atomic_percent": {"La": 12.8, "O": 63.44, "Si": 20.48, "Sr": 3.29}, "how_its_cells_were_made": "The learned potential PET-MAD-S 1.6 cooled 6 melts of about 99 atoms (starting temperature 3600 to 4400 K) at 79 to 96 K/ps, with its pressure corrected to DFT's, to 45% of their starting temperature, and then to 300 K in a few ps. VASP, in r²SCAN+rVV10 without spin, then relaxed each glass's atoms and volume at 0 K. Springs kept the hot anions from pairing. So fast a quench leaves more disorder than a real glass has, and the composition may really crystallise or unmix.", "cell": "Number 4 of 6. One cell's values scatter about the glass's.", "atoms_in_the_cell": {"La": 12, "O": 61, "Si": 20, "Sr": 3}, "structure": {"method": "A learned potential's quench, last relaxed in r²SCAN+rVV10 by our DFT code.", "cubic_cell_side_angstrom": 11.082, "positions_angstrom": {"La": [[6.6, 10.79, 10.74], [8.27, 9.52, 5.29], [1.26, 2.51, 8.52], [9.6, 5.99, 3.64], [2.5, 4.35, 2.04], [6.93, 1.73, 7.58], [8.37, 1.67, 3.37], [0.9, 9.39, 8.07], [3.82, 9.01, 5.3], [3.43, 8.42, 0.58], [1.06, 0.66, 2.99], [6.34, 4.28, 1.72]], "O": [[10.43, 9.06, 5.95], [4.45, 6.84, 5.31], [5.67, 7.32, 9.99], [1.75, 8.08, 5.94], [6.66, 6.29, 7.79], [10.55, 10.72, 1.26], [6.83, 0.92, 5.31], [1.91, 7.9, 9.79], [3.77, 3.67, 9.32], [9.87, 3.27, 0.12], [3.04, 8.36, 3.15], [4.52, 3.08, 0.71], [1.76, 5.23, 9.26], [8.72, 4.02, 2.46], [8.15, 2.92, 9.29], [5.3, 10.07, 1.43], [0.34, 8.12, 3.66], [10.67, 3.96, 7.86], [1.81, 5.96, 3.77], [10.49, 4.72, 5.33], [10.48, 2.23, 2.53], [7.77, 8.64, 10.88], [4.06, 6.07, 8.43], [0.14, 0.77, 7.28], [1.52, 10.28, 4.75], [10.75, 6.39, 10.48], [6.09, 8.68, 3.71], [0.28, 7.03, 8.0], [8.34, 4.67, 6.86], [5.97, 10.77, 8.06], [0.78, 0.71, 10.24], [8.67, 0.06, 7.06], [4.91, 10.99, 3.88], [6.19, 4.93, 5.51], [2.05, 2.83, 6.51], [7.58, 5.87, 0.08], [4.51, 9.81, 9.95], [9.91, 0.36, 4.77], [7.43, 10.7, 2.9], [4.62, 5.03, 3.18], [3.61, 5.7, 0.08], [0.05, 4.8, 1.99], [1.75, 2.19, 1.11], [8.5, 8.07, 2.84], [7.59, 2.03, 0.8], [2.36, 10.7, 1.04], [8.04, 7.04, 5.63], [5.05, 8.41, 7.67], [9.32, 2.41, 6.16], [7.15, 5.99, 3.28], [2.47, 2.56, 3.85], [5.68, 1.8, 9.68], [6.08, 7.46, 1.45], [1.47, 7.3, 1.44], [3.25, 10.21, 7.55], [9.19, 0.77, 10.3], [6.0, 2.38, 3.36], [3.17, 1.39, 10.13], [10.51, 9.61, 9.9], [3.66, 4.38, 5.47], [4.41, 1.88, 5.57]], "Si": [[8.64, 2.29, 10.68], [5.93, 10.15, 2.88], [6.89, 7.32, 0.01], [4.62, 9.91, 8.35], [5.51, 1.36, 4.49], [9.91, 0.84, 6.35], [0.68, 8.94, 5.06], [7.27, 5.82, 6.33], [3.36, 5.24, 9.66], [10.14, 3.59, 1.72], [1.75, 7.38, 3.02], [2.1, 0.93, 0.18], [3.1, 2.86, 5.3], [5.36, 7.02, 8.43], [9.78, 3.94, 6.53], [4.76, 5.37, 4.76], [10.5, 10.96, 10.76], [6.97, 7.51, 2.85], [0.86, 6.67, 9.47], [4.39, 2.5, 10.31]], "Sr": [[9.04, 5.27, 9.33], [1.62, 5.67, 6.31], [10.2, 8.21, 0.85]]}}, "density": {"method": "The volume that VASP's r²SCAN+rVV10 gave after the learned potential's quench.", "known_error": "It was 4% from the measured density (root mean square) in 45 oxide glasses and dense films.", "g_per_cm3": 4.23}, "thermal_conductivity": {"method": "Calculated by the harmonic theory of Allen and Feldman, in r²SCAN+rVV10 without spin, by our plane-wave PAW DFT code. That relaxed the cell's atoms again at its volume, to 0.003 eV/Å, and found its force constants by perturbation theory, at 500 eV and Γ. They were interpolated to 4×4×4 wavevectors, with the long-ranged forces of the Born charges. A mode's diffusivity sums its couplings to the others by the heat flux, and we gave that sum's delta function a Gaussian's standard deviation of 1.2 meV, which is four spacings of the lower half of the modes. The modes have Bose–Einstein statistics, and the structure is frozen at every temperature. Anharmonicity, the long free paths of sound waves, any electrons' heat and a film's interfaces are left out.", "known_error": "It usually reads low, and it failed its check on films. For about 55 bulk oxide glasses at room temperature, it gave a median 0.8 of the measured value, and 0.65 to 1.1 for eight in ten. About a quarter of those were measured as diffusivities, which we multiplied by our own heat capacities. For 19 oxide and nitride films the median was 0.8 too, but that range was 0.5 to 1.6, and it predicted the changes between one laboratory's films no better than assuming none. In–Zn and In–Ga–Zn oxides read 0.45 to 0.75, and no oxide of Hf or Zr could be checked. Other temperatures are nearly unchecked, and the cold values can be much lower still, as Si₃N₄'s was at 100 K.", "at_300_k_w_per_m_k": 0.613, "along_x_y_and_z_at_300_k_w_per_m_k": [0.604, 0.677, 0.559], "by_temperature_w_per_m_k": {"100 K": 0.348, "150 K": 0.453, "200 K": 0.524, "250 K": 0.575, "300 K": 0.613, "400 K": 0.665, "500 K": 0.698, "600 K": 0.719}}, "dielectric_response": {"method": "Perturbation theory in r²SCAN+rVV10 by our DFT code, on a shifted 2×2×2 mesh, with the ions' part from the harmonic modes at Γ. One soft mode can dominate that part in a cell.", "known_error": "These weren't themselves checked against measurements. In 356 oxide cells both constants were a median 2% above those of a method in VASP, whose static constant erred by about 25% against measured oxides. That one was 1.6 to 1.8 times too high for five of nine films with much La or Zr, and only 0.4 to 0.6 of the four highest measured constants, those of Nb₂O₅, SrTa₂O₆, LaLuO₃ and a bismuth borate.", "electronic_dielectric_constant": 3.05, "static_dielectric_constant": 11.5, "mean_born_charges_e": {"La": 4.01, "O": -1.94, "Si": 3.14, "Sr": 2.52}}, "run_times": ["r²SCAN+rVV10 relaxation, perturbation theory with a field and Allen–Feldman sums in our DFT code (96 atoms): 496 s on 16 vCPUs (AMD EPYC)."]}